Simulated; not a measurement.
{"formula": "La4Pt2Au5", "space_group": "P2/m", "property": "relaxed structure and formation energy", "method": {"name": "r²SCAN", "program": "dft", "known_error": "On alloys and other crystals with few anions or none in our tests, it missed measured formation enthalpies by 0.05 eV per atom and volumes by 1.5% on average. Its competing phases and elements may have used any of our builds. Put on one zero, their energies agreed within 0.13 meV per atom in nine of ten, but about one magnetic run in fifty ended in another state."}, "notes": ["A learned potential took the relaxation's first steps, and DFT finished it. No distortion of lower symmetry was looked for, except any that an order of spins or orbitals brings, so the crystal may be unstable against one.", "The values with spin–orbit coupling rest on a further run, with no atom moved. All the others leave it out.", "The hull is built from a list of measured and predicted phases of these elements, in the same method. Most of those were relaxed by a learned potential and then loosely by DFT, which in a few left the potential's cell as it was.", "In our tests the cohesive energies of 22 transition metals missed by 0.4 eV per atom on average, and a compound carries its elements' errors in proportion.", "The states at the Fermi level are averaged over about 0.1 eV.", "A label such as La1 counts that element's sites, in the structure's order.", "The formation energy is relative to double hcp La, fcc Pt and fcc Au.", "Our list of phases has no other structure of this formula, so none was compared."], "structure": {"cell": {"a": 7.502, "b": 3.947, "c": 9.174, "beta": 91.36}, "sites": [["La", "2m", 0.2572, 0, 0.6029], ["La", "2m", 0.2841, 0, 0.1456], ["Pt", "2n", 0.4386, 0.5, 0.358], ["Au", "1b", 0, 0.5, 0], ["Au", "2n", 0.0636, 0.5, 0.3508], ["Au", "2n", 0.3459, 0.5, 0.8823]], "relaxed_in": "r²SCAN", "before_relaxation": {"source": "a calculated one from the Alexandria database", "space_group": "P2/m", "cell": {"a": 7.613, "b": 3.948, "c": 9.137, "beta": 91.88}, "sites": [["La", "2m", 0.26, 0, 0.5992], ["La", "2m", 0.284, 0, 0.1442], ["Pt", "2n", 0.4313, 0.5, 0.3583], ["Au", "1b", 0, 0.5, 0], ["Au", "2n", 0.0576, 0.5, 0.3467], ["Au", "2n", 0.3471, 0.5, 0.8795]]}}, "values": {"formation_energy_eV_per_atom": -0.97, "energy_above_hull_meV_per_atom": 28, "cohesive_energy_eV_per_atom": 4.99, "band_gap_eV": 0.0, "states_at_fermi_level_per_eV_per_atom": 0.64, "unenhanced_sommerfeld_coefficient_mJ_per_K2_per_mol_of_atoms": 1.51, "density_g_per_cm3": 11.8, "volume_Å3_per_atom": 24.69, "magnetic_order": "none", "formation_energy_with_spin_orbit_eV_per_atom": -0.961, "band_gap_with_spin_orbit_eV": 0.0, "states_at_fermi_level_with_spin_orbit_per_eV_per_atom": 0.64, "dimensions_of_bonding": 3, "is_polar": false, "nearest_neighbours_Å": {"Pt–Pt": 2.74, "Pt–Au": 2.76, "Au–Au": 2.83, "La–Pt": 2.99}, "neighbours": {"La1": "4 Pt (2 at 3.03 and 2 at 3.31 Å), 6 Au (2 at 3.15, 2 at 3.29 and 2 at 3.35 Å) and 2 La at 3.95 Å", "La2": "2 Pt at 2.99 Å, 8 Au at 3.16 to 3.42 Å and 2 La at 3.95 Å", "Pt": "1 Pt at 2.74 Å, 2 Au at 2.76 and 2.81 Å and 6 La (2 at 2.99, 2 at 3.03 and 2 at 3.31 Å)", "Au1": "4 Au (2 at 2.83 and 2 at 3.24 Å, the nearest two 180° apart) and 4 La at 3.18 Å", "Au2": "1 Pt at 2.81 Å, 2 Au at 2.92 and 3.24 Å and 6 La (2 at 3.15, 2 at 3.21 and 2 at 3.35 Å)", "Au3": "1 Pt at 2.76 Å, 2 Au at 2.83 and 3.13 Å and 6 La (2 at 3.16, 2 at 3.29 and 2 at 3.42 Å)"}, "lowest_mixture_of_other_formulas": [{"formula": "LaAu2", "space_group": "P6/mmm", "share_of_atoms": 0.545, "formation_energy_eV_per_atom": -0.885, "structure_is_by_analogy": true}, {"formula": "LaPtAu", "space_group": "Pnma", "share_of_atoms": 0.273, "formation_energy_eV_per_atom": -1.041, "structure_is_from": "our own calculations"}, {"formula": "LaPt", "space_group": "Cmcm", "share_of_atoms": 0.182, "formation_energy_eV_per_atom": -1.273, "structure_is_from": "the Materials Project"}], "energy_above_that_mixture_meV_per_atom": 28}, "notes_on_the_results": {"notes": ["The relaxed crystal is itself among the listed phases, one from Alexandria.", "No lower state came from starting with parallel or opposed spins."]}, "run_times": {"relaxation_and_ground_state": ["The learned potential PET-MAD, first guess at the structure, which DFT may not use (11 atoms): 14 s on 4 vCPUs (AMD EPYC).", "r²SCAN single point, 4 runs (11 atoms): from 17 s (120 k-points, light settings) to 22 s (36 k-points, spin-polarised) on 4 vCPUs (AMD EPYC), summing to 78 s.", "r²SCAN single point, 9 runs: from 10 s (11 atoms, 120 k-points, spin-polarised, light settings) to 37 s (22 atoms, 60 k-points, spin-polarised, light settings) on 16 vCPUs (AMD EPYC), summing to 2.8 min.", "r²SCAN relaxation (11 atoms, 140 k-points, 6 steps): 19 s on 16 vCPUs (AMD EPYC).", "r²SCAN single point with band energies (11 atoms, 168 k-points, bands at 251 k-points): 16 s on 16 vCPUs (AMD EPYC).", "r²SCAN single point with density of states (11 atoms, 72 k-points, 576-point k-mesh for the density of states): 20 s on 16 vCPUs (AMD EPYC).", "r²SCAN+SOC single point with density of states (11 atoms, 72 k-points, 576-point k-mesh for the density of states): 55 s on 16 vCPUs (AMD EPYC).", "Together these used 80 vCPU-minutes."]}}